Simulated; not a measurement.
{"formula": "SrAgCrTe3", "space_group": "P2_1/m", "property": "band gap and magnetic moments under pressure", "method": {"name": "r²SCAN+rVV10, from cells of slightly less and more volume with the shape and atoms relaxed, at 0 K", "program": "dft", "known_error": "In our tests of r²SCAN on nine mostly stiff crystals without moments, the gap's dE/d ln V was on average 1.0 eV from the measured one and its dE/dP 7 meV per GPa, though a soft crystal's error per GPa can be many times that, and those tests say nothing of a magnet's slopes."}, "notes": ["The remaining notes are on the crystal's structure and ground state.", "The ground state's band edges weren't searched for again with spin–orbit coupling, so its gap with that may be too wide. The ground state's two gaps alone don't show whether spin–orbit coupling has inverted the bands.", "r²SCAN+rVV10 can choose the wrong magnetic order, or give one to a crystal that really has none."], "caution": "Some of these results are doubtful; see the notes after them.", "values": {"gap_slope_with_pressure_meV_per_GPa": -9.3, "gap_slope_with_log_volume_eV": 0.37, "least_direct_gap_slope_with_log_volume_eV": 0.39, "log_moment_slope_with_log_volume": 0.37, "hydrostatic_bulk_modulus_GPa": 39.4}, "structure": {"cell": {"a": 8.155, "b": 4.256, "c": 9.749, "beta": 105}, "sites": [["Ag", "2e", 0.0765, 0.25, 0.0884], ["Sr", "2e", 0.2099, 0.25, 0.7708], ["Cr", "2e", 0.672, 0.25, 0.6532], ["Te", "2e", 0.1108, 0.25, 0.3801], ["Te", "2e", 0.5544, 0.25, 0.3642], ["Te", "2e", 0.7111, 0.25, 0.9537]], "relaxed_in": "r²SCAN+rVV10", "starting_structure": "a calculated one from the Open Quantum Materials Database"}, "ground_state": {"method": "r²SCAN+rVV10", "program": "dft", "energy_above_hull_meV_per_atom": 54, "band_gap_eV": 0.18, "band_gap_with_spin_orbit_eV": 0.09, "magnetic_order": "antiferromagnetic"}, "notes_on_the_results": {"notes": ["With 1% less and more volume (steps of 0.01 in ln V), and the shape and atoms relaxed, in the same magnetic order, the pressure changes by +0.40 and −0.38 GPa, which is a bulk modulus of 39.4 GPa. Each 1% of volume changes a by 0.78%, b by 0.22% and c by −0.07%, and the angles too.", "The r²SCAN+rVV10 gap changes by −3 meV when squeezed and by +4 meV when stretched, so dE/d ln V is 0.37 eV and dE/dP is −9.3 meV per GPa.", "The least direct gap changes by −4 meV when squeezed and by +4 meV when stretched, so its dE/d ln V is 0.39 eV and its dE/dP is −9.9 meV per GPa.", "The integral of the spin density's size, which is 0.69 μB per atom, changes by −0.37% when squeezed and by +0.38% when stretched, so d ln m/d ln V is 0.37.", "A slope of under 1 eV in the volume is within the method's error, so even its sign is unsure.", "Spin–orbit coupling may invert the bands, and these values, which leave it out, could then be far off.", "The remaining notes are on the crystal's structure and ground state.", "Calculated moments can open a gap as narrow as this crystal's in one that is really a metal, as r²SCAN's do in TaSe₂, though a real gap may also be wider."]}, "run_times": {"this_property": ["r²SCAN+rVV10 relaxation in a fixed cell, 9 runs (24 atoms, 60 k-points, spin-polarised): from 28 s (1 step) to 93 s (5 steps) on 16 vCPUs, summing to 8.4 min.", "r²SCAN+rVV10 single point with band energies, 3 runs (24 atoms, 60 k-points, bands at 85 k-points, spin-polarised): 70 to 99 s each on 16 vCPUs, summing to 4.5 min.", "Together these used 3.4 vCPU-hours."]}}